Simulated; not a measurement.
{"formula": "CdC2O2N2H6I2", "space_group": "P-1", "property": "relaxed structure and formation energy", "method": {"name": "r²SCAN+rVV10", "program": "dft", "known_error": "On molecular and organic crystals with hydrogen in our tests, none with a Hubbard U, it put 14 formation energies 0.1 eV per atom below their measured enthalpies, and made volumes 5% too small, on average. Its competing phases and elements may have used any of our builds. Put on one zero, their energies agreed within 0.13 meV per atom in nine of ten, but about one magnetic run in fifty ended in another state."}, "notes": ["The values with spin–orbit coupling rest on a further run, with no atom moved. All the others leave it out.", "The hull is built from a list of measured and predicted phases of these elements, in the same method. Most of those were relaxed by a learned potential and then loosely by DFT, which in a few left the potential's cell as it was.", "The formation energy leaves out zero-point energy, which matters with so much hydrogen, and in our tests those of compounds rich in N–H bonds lay 0.06 to 0.19 eV per atom below their measured enthalpies.", "An organic compound can lie far above the hull and still keep, since its bonds change only over high barriers.", "A label such as H1 counts that element's sites, in the structure's order.", "The formation energy is relative to hcp Cd, graphite, O₂ molecules, N₂ molecules, H₂ molecules and solid I₂.", "Our list of phases has no other structure of this formula, so none was compared.", "The gap in r²SCAN+rVV10 is typically 20 to 30% too narrow, by our tests."], "values": {"formation_energy_eV_per_atom": -0.6, "energy_above_hull_meV_per_atom": 87, "cohesive_energy_eV_per_atom": 3.86, "band_gap_eV": 3.42, "gap_is_direct": false, "least_direct_gap_eV": 3.53, "density_g_per_cm3": 3.37, "volume_Å3_per_atom": 15.01, "magnetic_order": "none", "formation_energy_with_spin_orbit_eV_per_atom": -0.596, "band_gap_with_spin_orbit_eV": 3.33, "least_direct_gap_with_spin_orbit_eV": 3.46, "dimensions_of_bonding": 1, "is_polar": false, "nearest_neighbours_Å": {"N–H": 1.01, "C–H": 1.1, "C–O": 1.25, "Cd–O": 2.35, "H–I": 2.91}, "neighbours": {"Cd": "2 O at 2.35 Å (180° apart) and 4 I (2 at 2.92 and 2 at 2.99 Å) [CdO₂I₄ octahedron]", "C": "1 H at 1.10 Å, 1 O at 1.25 Å and 1 N at 1.32 Å (O–C–N 124°)", "O": "1 C at 1.25 Å and 1 Cd at 2.35 Å (C–O–Cd 125°)", "N": "2 H at 1.01 and 1.02 Å (119° apart) and 1 C at 1.32 Å", "H1": "1 N at 1.02 Å, facing 1 O at 1.89 Å (N–H···O 175°)", "H2": "1 C at 1.10 Å", "H3": "1 N at 1.01 Å, facing 1 I at 2.91 Å (N–H···I 141°)", "I": "2 H at 2.91 and 2.95 Å (bonded to other atoms) and 2 Cd at 2.92 and 2.99 Å (Cd–I–Cd 90°)"}, "shortest_distances_of_other_pairs_Å": {"Cd–C": 3.23}, "lowest_mixture_of_other_formulas": [{"formula": "NH4I", "space_group": "P4/nmm", "share_of_atoms": 0.533, "formation_energy_eV_per_atom": -0.499, "structure_is_from": "the Materials Project"}, {"formula": "CdCO3", "space_group": "R-3c", "share_of_atoms": 0.222, "formation_energy_eV_per_atom": -1.547, "structure_is_from": "the Materials Project"}, {"formula": "C", "share_of_atoms": 0.089}, {"formula": "Cd(NH3)2I2", "space_group": "C2/m", "share_of_atoms": 0.082, "formation_energy_eV_per_atom": -0.53, "structure_is_by_analogy": true}, {"formula": "CdI2", "space_group": "P6_3mc", "share_of_atoms": 0.044, "formation_energy_eV_per_atom": -0.71, "structure_is_from": "the Materials Project"}, {"formula": "N2", "space_group": "P4_2/mnm", "share_of_atoms": 0.03, "formation_energy_eV_per_atom": -0.047, "structure_is_from": "the Materials Project"}], "energy_above_that_mixture_meV_per_atom": 87}, "structure": {"cell": {"a": 4.169, "b": 7.424, "c": 8.236, "alpha": 115.99, "beta": 95.72, "gamma": 95.55}, "sites": [["Cd", "1a", 0, 0, 0], ["C", "2i", 0.1669, 0.8, 0.2707], ["O", "2i", 0.0273, 0.9349, 0.2556], ["N", "2i", 0.2216, 0.7854, 0.4244], ["H", "2i", 0.1427, 0.8819, 0.5408], ["H", "2i", 0.2556, 0.6856, 0.1536], ["H", "2i", 0.3272, 0.6688, 0.4252], ["I", "2i", 0.4227, 0.6902, 0.816]], "relaxed_in": "r²SCAN+rVV10", "before_relaxation": {"source": "a calculated one from the Materials Project", "space_group": "P-1", "cell": {"a": 4.276, "b": 7.901, "c": 8.445, "alpha": 115.2, "beta": 95.05, "gamma": 92.13}, "sites": [["Cd", "1a", 0, 0, 0], ["C", "2i", 0.138, 0.7987, 0.2673], ["O", "2i", 0.0252, 0.9429, 0.2644], ["N", "2i", 0.1882, 0.7714, 0.4116], ["H", "2i", 0.131, 0.868, 0.531], ["H", "2i", 0.2044, 0.6859, 0.1458], ["H", "2i", 0.2786, 0.6516, 0.4047], ["I", "2i", 0.4537, 0.7144, 0.8311]]}}, "notes_on_the_results": {"notes": ["DFT reaches this structure both by itself and after a learned potential has taken the relaxation's first steps. No distortion of lower symmetry was looked for, except any that an order of spins or orbitals brings, so the crystal may be unstable against one.", "Through its 2 O and 4 I, Cd shares edges with 2 Cd. That count leaves out C and N.", "The strongest bonds, judged by their lengths, form chains, and the shortest contact between those is O–H at 1.89 Å. Between atoms other than H it is O–N at 2.92 Å.", "No moments survive from a start with parallel spins.", "The band gap is indirect, from the zone-boundary point k = (0, 0.5, 0) to a point near k = (0.52, −0.47, 0.24). The least direct gap lies at Γ. Here k is in the reciprocal axes of the conventional cell."]}, "run_times": {"relaxation_and_ground_state": ["r²SCAN+rVV10 single point, 2 runs (15 atoms, 48 k-points, spin-polarised): 7 to 8 s each on 16 vCPUs (AMD EPYC).", "r²SCAN+rVV10 single point (15 atoms, 36 k-points): 11 s on 4 vCPUs (AMD EPYC).", "r²SCAN+rVV10 relaxation, 5 runs (15 atoms): from 9 s (48 k-points, 2 steps) to 28 s (48 k-points, 15 steps) on 16 vCPUs (AMD EPYC), summing to 79 s.", "r²SCAN+rVV10 single point with band energies, 3 runs (15 atoms, 48 k-points): from 7 s (bands at 15 k-points) to 12 s (bands at 175 k-points) on 16 vCPUs (AMD EPYC), summing to 28 s.", "r²SCAN+rVV10+SOC single point with band energies (15 atoms, 36 k-points, bands at 11 k-points): 10 s on 16 vCPUs (AMD EPYC).", "Together these used 36 vCPU-minutes."]}}